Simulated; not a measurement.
{"formula": "ZnSiAsP", "space_group": "Cc", "property": "large polarons", "method": {"name": "r²SCAN, by Fröhlich's model and Feynman's solution of it, from the band masses, the Born charges and the vibrations at Γ", "program": "dft", "known_error": "In our tests on six simple semiconductors and halides, the electrons' coupling lay within 20% of the value that follows from measurements in five (listed by Devreese, arXiv:cond-mat/0004497) and was half of it in CuCl (whose measured phonon we took from memory), and holes, edges of d or f bands and compounds of Pb, Bi or Po weren't tested."}, "notes": ["Spin–orbit coupling is left out. Where an edge is made of the levels of As, other than s levels, it can change that carrier's mass severalfold, and the other values change with the mass.", "Masses are in electron masses, at the polar phonons' energy from each band edge, and α is the Fröhlich coupling. The model leaves out short-range forces, which can trap a carrier whatever its α.", "Here k is in the reciprocal vectors of the cell that is given.", "The remaining notes are on the crystal's structure and ground state.", "The gap in r²SCAN is typically 20 to 30% too narrow, by our tests."], "caution": "Some of these results are doubtful; see the notes after them.", "values": {"electron_frohlich_coupling": 0.158, "electron_polaron_binding_meV": 6.9, "electron_polaron_mass_m_e": 0.37, "hole_frohlich_coupling": 0.143, "hole_polaron_binding_meV": 6.2, "hole_polaron_mass_m_e": 0.33, "mean_longitudinal_polar_phonon_meV": 44}, "structure": {"cell": {"a": 7.771, "b": 7.766, "c": 6.576, "beta": 125.75}, "sites": [["Zn", "4a", 0, 0.1338, 0], ["Si", "4a", 0.0137, 0.3803, 0.4998], ["As", "4a", 0.1403, 0.1307, 0.7499], ["P", "4a", 0.1256, 0.3842, 0.2502]], "relaxed_in": "r²SCAN", "starting_structure": "a calculated one from the Open Quantum Materials Database"}, "ground_state": {"method": "r²SCAN", "program": "dft", "energy_above_hull_meV_per_atom": 4, "magnetic_order": "none"}, "notes_on_the_results": {"notes": ["ε∞ is 10.21 and ε₀ is 11.9, and 1/ε∞ − 1/ε₀, as a mean over directions, is 0.0140. The longitudinal polar modes that screen most lie between 27 and 61 meV.", "Electrons, at Γ: the conductivity mass is 0.36, and α uses ⟨√m⟩² = 0.40. Summed over the polar modes, α is 0.16, and with a mean phonon of 44 meV the length √(ħ/2mω) is 14.7 Å. The polaron is bound by 6.9 meV, and its mass is 0.37. With the band's anisotropy, the coupling adds to the polaron's mass, to first order, as α = 0.18 would in a round band. By direction and band, the masses run from about 0.25 to 1.4 or more, so one mass stands for them only roughly. Another valley at a point near k = (0.15, 0.15, 0.43), 0.08 eV further from the gap, is left out.", "Holes, at Γ: the conductivity mass is 0.32, and α uses ⟨√m⟩² = 0.32. Summed over the polar modes, α is 0.14, and with a mean phonon of 43 meV the length √(ħ/2mω) is 16.5 Å. The polaron is bound by 6.2 meV, and its mass is 0.33. With the band's anisotropy, the coupling adds to the polaron's mass, to first order, as α = 0.17 would in a round band. By direction and band, the masses run from about 0.13 to 0.71 or more, so one mass stands for them only roughly.", "Each band within 0.12 eV of an edge is calculated out to 0.4 Å⁻¹ from it, and interpolated smoothly between the calculated directions. The conductivity mass is from the carriers' mean squared speed in those bands, by Boltzmann's weights. Their kT is set to two fifths of the phonons' energy, so that a parabolic band's current would be carried at that energy.", "For the coupling and the range of masses, a band is taken as a parabola in each direction, which understates α and the polaron's mass where it flattens further out. Where it doesn't reach the phonons' energy, the parabola is fitted where it comes nearest to that, and is rough. In the coupling, a split-off band counts by its Boltzmann factor at 300 K, or is left out if it's over 0.04 eV away and flat in some direction. A polaron's mass is the conductivity mass times the factor that Feynman's whole solution gives for the ellipsoid that best fits its band.", "With so narrow a calculated gap, ε∞ and a light band's mass can be far off, and the polarons' values with them."]}, "run_times": {"this_property": ["r²SCAN DFPT Γ-point phonons, permittivity and Born charges with their ground state (8 atoms, 128 k-points, 432-point k-mesh for the density and further k-points of its own for the field's response): 75 s on 16 vCPUs (AMD EPYC).", "r²SCAN single point with band energies, 2 runs (8 atoms, 60 k-points): 12 s (bands at 15 k-points) and 22 s (bands at 105 k-points) on 4 vCPUs (AMD EPYC).", "Together these used 22 vCPU-minutes."]}}